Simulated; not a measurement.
{"formula": "CaCo2Ge2", "space_group": "I4/mmm", "property": "electric field gradients and quadrupole couplings", "method": {"name": "r²SCAN", "program": "dft", "known_error": "In our tests on 74 crystals, none a known magnet or with a U, 83 quadrupole couplings lay typically 10% from the measured ones, but small ones can be far off, and in four salts with nearly degenerate d orbitals Fe's Mössbauer splittings were mostly 1.6 to 3 times too large."}, "notes": ["The gradients are for atoms at rest. Vzz is the tensor's principal value of largest size. A coupling is the size of eQVzz/h, for the isotope's tabulated quadrupole moment Q (Stone, IAEA, INDC(NDS)-0833, 2021).", "The gradients are those of the magnetic state, whose order, uneven filling of the orbitals or slight distortion can give a site a gradient or an asymmetry that the structure's symmetry forbids. Where it makes a site's atoms differ, the largest is given. An NQR line leaves out the hyperfine field of that order, which would split it."], "caution": "Some of these results are doubtful; see the notes after them.", "values": {"sites": {"Ca": {"Vzz_1e21_V_per_m2": -1.56, "asymmetry": 0.0, "isotope": "43Ca", "quadrupole_coupling_size_MHz": 1.54, "highest_NQR_line_MHz": 0.329}, "Co": {"Vzz_1e21_V_per_m2": -2.77, "asymmetry": 0.0, "Vzz_axis": "along c", "isotope": "59Co", "quadrupole_coupling_size_MHz": 28.2, "highest_NQR_line_MHz": 6.04}, "Ge": {"Vzz_1e21_V_per_m2": 7.92, "asymmetry": 0.0, "isotope": "73Ge", "quadrupole_coupling_size_MHz": 37.5, "highest_NQR_line_MHz": 6.25}}}, "structure": {"cell": {"a": 3.946, "c": 10.278}, "sites": [["Ca", "2a", 0, 0, 0], ["Co", "4d", 0, 0.5, 0.25], ["Ge", "4e", 0, 0, 0.368]], "relaxed_in": "r²SCAN", "starting_structure": "a calculated one from the Materials Project"}, "ground_state": {"method": "r²SCAN", "program": "dft", "energy_above_hull_meV_per_atom": 0, "magnetic_order": "antiferromagnetic", "kind_of_order_is_decided_in_this_method": false}, "notes_on_the_results": {"notes": ["By Löwdin's projections, Co's d orbitals hold 7.98 electrons, and dxy + dx²−y² − (dxz + dyz)/2 − dz² is −0.17, with z along the axis of Vzz. These counts move charge from anions to cations, so they compare only between sites with like neighbours, and to about 0.03 electron. A positive imbalance makes Vzz more positive, but uneven p orbitals, which aren't counted, often outweigh it.", "At Ca and Ge, a coarser mesh of k-points may change the gradient by up to a quarter, or by 0.04 × 10²¹ V/m² where it is small.", "The remaining notes are on the crystal's structure and ground state.", "The magnetic order is undecided, since the lowest states are too close to rank with confidence. DFT often gives a metal weak moments that the real one lacks, so this one's may not be real."]}, "run_times": {"this_property": ["r²SCAN single point with electric field gradients, 2 runs (10 atoms, spin-polarised): 58 s (1,152 k-points) and 60 s (2,420 k-points) on 16 vCPUs.", "r²SCAN single point (10 atoms, 600 k-points, spin-polarised): 94 s on 16 vCPUs (Intel Xeon).", "Together these used 57 vCPU-minutes."]}}